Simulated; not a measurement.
{"formula": "NaWO3", "space_group": "Pm-3m", "property": "electric field gradients and quadrupole couplings", "method": {"name": "r²SCAN+U (U = 3 eV on W)", "program": "dft", "known_error": "In our tests on 74 crystals, none a known magnet or with a U, 83 quadrupole couplings lay typically 10% from the measured ones, but small ones can be far off, and in four salts with nearly degenerate d orbitals Fe's Mössbauer splittings were mostly 1.6 to 3 times too large."}, "notes": ["The gradients are for atoms at rest. Vzz is the tensor's principal value of largest size. A coupling is the size of eQVzz/h, for the isotope's tabulated quadrupole moment Q (Stone, IAEA, INDC(NDS)-0833, 2021).", "Spin–orbit coupling is left out, which can move the gradients at and beside W. In our tests it moved some heavy elements' by next to nothing, and Bi's in Bi₂Se₃ by over half.", "The remaining notes are on the crystal's structure and ground state.", "The magnetic orders were compared without spin–orbit coupling, which is strong on W, and can change which is lowest.", "r²SCAN+U can choose the wrong magnetic order, or give one to a crystal that really has none.", "A U can give moments to a compound with one d electron that really has none, as it does the metal SrVO₃, and VO₂, whose ions really pair."], "caution": "Some of these results are doubtful; see the notes after them.", "values": {"sites": {"Na": {"Vzz_1e21_V_per_m2": 0.06, "asymmetry": 0.0, "isotope": "23Na", "quadrupole_coupling_size_MHz": 0.162, "highest_NQR_line_MHz": 0.081}, "W": {"Vzz_1e21_V_per_m2": null}, "O": {"Vzz_1e21_V_per_m2": 3.15, "asymmetry": 0.01, "Vzz_axis": "along ⟨100⟩ (towards a neighbouring W)", "isotope": "17O", "quadrupole_coupling_size_MHz": 1.95, "highest_NQR_line_MHz": 0.585}}}, "structure": {"cell": {"a": 3.886}, "sites": [["Na", "1a", 0, 0, 0], ["W", "1b", 0.5, 0.5, 0.5], ["O", "3c", 0, 0.5, 0.5]], "relaxed_in": "r²SCAN+U (U = 3 eV on W)", "starting_structure": "a calculated one from the Materials Project"}, "ground_state": {"method": "r²SCAN+U", "program": "dft", "energy_above_hull_meV_per_atom": 23, "magnetic_order": "antiferromagnetic"}, "notes_on_the_results": {"notes": ["In 10²¹ V/m², Vzz comes out as +0.21 (asymmetry 0.00) at W. That isn't given as a value, since it changes much with the k-points.", "Among the atoms of O, Vzz lies along 6 different directions.", "By Löwdin's projections, O's p orbital along the axis of Vzz holds 1.60 electrons, and the two across it 1.71 each on average. These counts move charge from anions to cations, so they compare only between sites with like neighbours, and to about 0.03 electron. In our tests an imbalance of under 0.2 electron followed the gradient poorly.", "At Na, a coarser mesh of k-points may change the gradient by up to a quarter, or by 0.04 × 10²¹ V/m² where it is small.", "The gradients are those of the magnetic state, whose order, uneven filling of the orbitals or slight distortion can give a site a gradient or an asymmetry that the structure's symmetry forbids. Where it makes a site's atoms differ, the largest is given. Vzz runs from +2.68 to +3.15 at O and from −0.05 to +0.06 at Na. An NQR line leaves out the hyperfine field of that order, which would split it.", "The remaining notes are on the crystal's structure and ground state.", "The lowest calculated mixture of competing phases rests on the fitted energy of W, with which that metal's compounds are usually off by 0.1 eV for each of its atoms, and seldom by over 0.3. Alloys and other metal-rich compounds of W are left out in r²SCAN+U, and one of them might lower the mixture.", "The electrons with a U may settle in several states, and this is the lowest that a search found in this cell.", "The crystal comes out as a metal with its U, which suits insulators: a U favours moments, and an order of charges or orbitals that would open a gap can be missed."]}, "run_times": {"this_property": ["r²SCAN+U single point with electric field gradients, 2 runs (20 atoms, spin-polarised): 49 s (864 k-points) and 49 s (500 k-points) on 16 vCPUs (AMD EPYC).", "r²SCAN+U single point (20 atoms, 512 k-points, spin-polarised): 44 s on 16 vCPUs (AMD EPYC).", "Together these used 38 vCPU-minutes."]}}